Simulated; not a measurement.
{"formula": "LaPd4Sb2", "space_group": "P4_2/mnm", "property": "plasma frequency and Fermi velocity", "method": {"name": "r²SCAN", "program": "The DFT code and BoltzTraP2 26.3.1", "known_error": "In our tests on 28 metals, its plasma frequencies missed the measured ones by 13% in the median and were mostly too high, most of all in the magnets Fe and FeSn, at 1.7 and 2.6 times the measured."}, "notes": ["BoltzTraP2 interpolated the bands from 200 irreducible k-points. The sums over the Fermi surface are at 300 K, without spin–orbit coupling. The plasma frequency is Drude's, unscreened. All electrons are taken to have one mean free path λ, which isn't calculated. Correlations that make electrons heavier are left out."], "values": {"plasma_frequency_eV": 3.52, "rms_fermi_velocity_1e5_m_per_s": 4.28, "resistivity_times_mean_free_path_1e-16_ohm_m2": 18.9, "lowest_plasma_frequency_eV": 2.84, "highest_plasma_frequency_eV": 4.58, "resistivity_times_mean_free_path_along_best_axis_1e-16_ohm_m2": 12.0, "resistivity_times_mean_free_path_along_worst_axis_1e-16_ohm_m2": 26.7}, "structure": {"cell": {"a": 8.042, "c": 4.325}, "sites": [["La", "2a", 0, 0, 0], ["Pd", "8i", 0.1476, 0.5948, 0], ["Sb", "4f", 0.2817, 0.2817, 0]], "relaxed_in": "r²SCAN", "starting_structure": "a calculated one from the Alexandria database"}, "ground_state": {"method": "r²SCAN", "program": "dft", "energy_above_hull_meV_per_atom": 24, "magnetic_order": "none"}, "notes_on_the_results": {"notes": ["The plasma frequency is 2.84 eV in the ab plane and 4.58 along c, with a root mean square of 3.52. On their own k-mesh, these sums have 0.52 states per eV and atom at the Fermi level.", "The resistivity times λ is 26.7 × 10⁻¹⁶ Ω m² in the ab plane and 12.0 along c, with a harmonic mean of 18.9."]}, "run_times": {"this_property": ["r²SCAN single point with band energies, 5 runs (14 atoms, 160 k-points): from 11 s (bands at 40 k-points) to 31 s (bands at 320 k-points) on 16 vCPUs (AMD EPYC), summing to 1.8 min.", "BoltzTraP2, band interpolation and Boltzmann transport, 3 runs (14 atoms, 7 bands): from 3 s (40 irreducible k-points) to 3 s (200 irreducible k-points) on 4 vCPUs (Intel Xeon), summing to 9 s.", "Together these used 29 vCPU-minutes."]}}